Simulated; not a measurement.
{"formula": "SiC", "space_group": "F-43m", "property": "the optical frequencies, with the atoms that move in each", "method": {"name": "lattice dynamics at Γ, starting from the crystal as relaxed in MS2", "program": "VASP 6.6.1", "run_in": "MS2", "as_run": ["VASP calculated the vibrations at Γ from displacements in MS2, for the relaxed crystal."], "in_general": "The harmonic frequencies at the zone centre of the primitive cell are calculated in the ground state's own method and magnetic order, for a metal or an insulator. They leave out the longitudinal shift, anharmonicity and the rest of the zone, so they can't show that a crystal is stable. Against 15 or more crystals' measurements, r²SCAN's and HSE06's highest frequency was typically 2 or 3% off, more if soft. Our DFT code gives the force constants, or VASP the forces on displaced atoms, from which our own scripts take them. The scripts impose the crystal's symmetry and the acoustic sum rule, and find the modes."}, "notes": ["VASP calculated the vibrations at Γ from displacements in MS2, for the relaxed crystal."], "values": {"lowest_optical_vibration_at_Γ_in_cm⁻¹": 811, "highest_vibration_at_Γ_without_the_longitudinal_shift_in_cm⁻¹": 811}, "structure": {"cell": {"a": 4.352}, "sites": [["Si", "4a", 0, 0, 0], ["C", "4c", 0.25, 0.25, 0.25]], "relaxed_in": "MS2", "starting_structure": "a measured one from the Crystallography Open Database"}, "notes_on_the_results": {"notes": ["Optical vibrations at Γ in cm⁻¹: 811 (×3). Its kinetic energy is 70% C and 30% Si. In a polar crystal these are the transverse frequencies.", "Each element's frequency in cm⁻¹, if one of its atoms moved in every primitive cell, all in step, with the other atoms held, as a root mean square over sites and directions: Si 444 and C 679. That leaves out the forces between an atom and its own copies, the nearest 3.1 Å away, so an atom that moved alone could be far faster. The root mean square of all the frequencies at Γ, with the three acoustic ones as zero, is 574 cm⁻¹."]}, "run_times": {"this_calculation": ["VASP, MS2 forces in one displaced cell for Γ phonons, 2 runs (2 atoms, 432 k-points): 10 to 17 s each on 16 vCPUs (AMD EPYC)."]}}